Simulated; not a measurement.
{"formula": "La2WO6", "space_group": "P2_12_12_1", "property": "electric field gradients and quadrupole couplings", "method": {"name": "r²SCAN", "program": "dft", "known_error": "In our tests on 74 crystals, 83 quadrupole couplings of various elements lay typically 10% from the measured ones, and within 25% four times in five, though small ones can be far off."}, "notes": ["The gradients are for atoms at rest. Vzz is the tensor's principal value of largest size. A coupling is the size of eQVzz/h, for the isotope's tabulated quadrupole moment Q (Stone, IAEA, INDC(NDS)-0833, 2021). A site's number counts its element's sites in the structure's order.", "Spin–orbit coupling is left out, which can move the gradients at and beside W. In our tests it moved some heavy elements' by next to nothing, and Bi's in Bi₂Se₃ by over half.", "We haven't compared a gradient at W1 and W2 with measurement, so the known error doesn't cover it.", "The remaining notes are on the crystal's structure and ground state.", "A crystal with this formula and space group has been made, but this one began from another, predicted structure, and needn't have the same arrangement of atoms.", "In a wide-gap oxide of Ti, V, Nb, Ta, Mo or W, the gap in r²SCAN is typically 0 to 15% below the measured edge of absorption, by our tests."], "caution": "Some of these results are doubtful; see the notes after them.", "values": {"sites": {"La1": {"Vzz_1e21_V_per_m2": 8.68, "asymmetry": 0.39, "Vzz_axis": "at 50° to its shortest bond (to O)", "isotope": "139La", "quadrupole_coupling_size_MHz": 43.2, "highest_NQR_line_MHz": 9.12}, "La2": {"Vzz_1e21_V_per_m2": -5.32, "asymmetry": 0.88, "Vzz_axis": "at 76° to its shortest bond (to O)", "isotope": "139La", "quadrupole_coupling_size_MHz": 26.5, "highest_NQR_line_MHz": 5.21}, "La3": {"Vzz_1e21_V_per_m2": 7.31, "asymmetry": 0.72, "Vzz_axis": "at 81° to its shortest bond (to O)", "isotope": "139La", "quadrupole_coupling_size_MHz": 36.4, "highest_NQR_line_MHz": 7.37}, "La4": {"Vzz_1e21_V_per_m2": 8.88, "asymmetry": 0.65, "Vzz_axis": "at 87° to its shortest bond (to O)", "isotope": "139La", "quadrupole_coupling_size_MHz": 44.2, "highest_NQR_line_MHz": 9.06}, "W1": {"Vzz_1e21_V_per_m2": -11.6, "asymmetry": 0.91}, "W2": {"Vzz_1e21_V_per_m2": 15.4, "asymmetry": 0.59}, "O1": {"Vzz_1e21_V_per_m2": -3.18, "asymmetry": 0.1, "isotope": "17O", "quadrupole_coupling_size_MHz": 1.97, "highest_NQR_line_MHz": 0.589}, "O2": {"Vzz_1e21_V_per_m2": -1.88, "asymmetry": 0.56, "isotope": "17O", "quadrupole_coupling_size_MHz": 1.17, "highest_NQR_line_MHz": 0.332}, "O3": {"Vzz_1e21_V_per_m2": -1.66, "asymmetry": 0.38, "isotope": "17O", "quadrupole_coupling_size_MHz": 1.03, "highest_NQR_line_MHz": 0.3}, "O4": {"Vzz_1e21_V_per_m2": -3.96, "asymmetry": 0.63, "isotope": "17O", "quadrupole_coupling_size_MHz": 2.45, "highest_NQR_line_MHz": 0.689}, "O5": {"Vzz_1e21_V_per_m2": -2.56, "asymmetry": 0.82, "isotope": "17O", "quadrupole_coupling_size_MHz": 1.59, "highest_NQR_line_MHz": 0.432}, "O6": {"Vzz_1e21_V_per_m2": 2.89, "asymmetry": 0.38, "isotope": "17O", "quadrupole_coupling_size_MHz": 1.79, "highest_NQR_line_MHz": 0.522}, "O7": {"Vzz_1e21_V_per_m2": -1.94, "asymmetry": 0.61, "isotope": "17O", "quadrupole_coupling_size_MHz": 1.2, "highest_NQR_line_MHz": 0.338}, "O8": {"Vzz_1e21_V_per_m2": -3.42, "asymmetry": 0.14, "isotope": "17O", "quadrupole_coupling_size_MHz": 2.11, "highest_NQR_line_MHz": 0.632}, "O9": {"Vzz_1e21_V_per_m2": -1.83, "asymmetry": 0.89, "isotope": "17O", "quadrupole_coupling_size_MHz": 1.13, "highest_NQR_line_MHz": 0.306}, "O10": {"Vzz_1e21_V_per_m2": -3.63, "asymmetry": 0.38, "isotope": "17O", "quadrupole_coupling_size_MHz": 2.24, "highest_NQR_line_MHz": 0.656}, "O11": {"Vzz_1e21_V_per_m2": 3.14, "asymmetry": 0.48, "isotope": "17O", "quadrupole_coupling_size_MHz": 1.94, "highest_NQR_line_MHz": 0.559}, "O12": {"Vzz_1e21_V_per_m2": 2.26, "asymmetry": 0.47, "isotope": "17O", "quadrupole_coupling_size_MHz": 1.4, "highest_NQR_line_MHz": 0.404}}}, "structure": {"cell": {"a": 5.468, "b": 9.042, "c": 21.733}, "sites": [["La", "4a", 0.0032, 0.239, 0.2993], ["La", "4a", 0.0362, 0.7493, 0.9326], ["La", "4a", 0.0326, 0.0865, 0.0653], ["La", "4a", 0.071, 0.113, 0.8357], ["W", "4a", 0.0108, 0.4876, 0.8123], ["W", "4a", 0.0574, 0.482, 0.0576], ["O", "4a", 0.1036, 0.823, 0.4032], ["O", "4a", 0.124, 0.843, 0.6345], ["O", "4a", 0.1691, 0.628, 0.7573], ["O", "4a", 0.18, 0.1016, 0.3808], ["O", "4a", 0.2067, 0.1274, 0.6419], ["O", "4a", 0.1894, 0.0434, 0.4976], ["O", "4a", 0.2136, 0.3363, 0.7815], ["O", "4a", 0.2297, 0.3327, 0.0199], ["O", "4a", 0.2415, 0.982, 0.7477], ["O", "4a", 0.2661, 0.6122, 0.0047], ["O", "4a", 0.2295, 0.454, 0.6199], ["O", "4a", 0.2595, 0.5589, 0.8702]], "relaxed_in": "r²SCAN", "starting_structure": "a calculated one from the Alexandria database"}, "ground_state": {"method": "r²SCAN", "program": "dft", "energy_above_hull_meV_per_atom": 16, "magnetic_order": "none"}, "notes_on_the_results": {"notes": ["Where the asymmetry is near 1, Vzz's sign and axis say little.", "The remaining notes are on the crystal's structure and ground state.", "The crystal lies 16 meV per atom above another structure of this formula, one from the Materials Project in space group P2_12_12_1 too but with its atoms arranged differently."]}, "run_times": {"this_property": ["r²SCAN single point with electric field gradients (72 atoms, 40 k-points): 4.0 min on 16 vCPUs (AMD EPYC)."]}}